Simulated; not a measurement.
{"step": "SiFN(CH3)2* → SiN(CH3)2* + F*", "face": "NiSi₂(111)", "about": "Part of a network of reactions for the thermal atomic layer deposition of NiSi2 on itself. The slab was cut from the crystal at rev-vdW-DF2's lattice (a = 5.437 Å), and is 10.9 Å thick, with its lowest 50% of atoms held and Si outermost. In rev-vdW-DF2 it had the lowest surface energy of 18 endings of 9 low-index faces that aren't polar, each in its smallest cell, at chemical potentials midway between those of the film's equilibria with its two neighbouring solids. In rev-vdW-DF2's tests of this slab with Cl, CO and an adatom, a finer k-mesh than the energies' moved an energy of adsorption by up to 0.02 eV (2.5%), a wider cell (where the site was the same) by 0.009 eV (1.1%), and more held layers by 0.01 eV (1.2%), where the percentages are of those energies' mean size.", "method": "Plane-wave PAW DFT in our DFT code. rev-vdW-DF2 made the structures and vibrations, from starts that learned potentials proposed, and r²SCAN+rVV10, optB88-vdW and RPBE are single points on those structures. optB88-vdW is close kin to rev-vdW-DF2, so their agreement shows little, and RPBE has no dispersion, so it binds large fragments too weakly. A star marks what is adsorbed. Each fragment is alone in its cell on a clean face, where a film that grows is crowded and rough. Energies are electronic, with no zero-point energy unless they say so. The slab is Ni36Si72, with its lowest 54 atoms held, in a cell of 1.15 nm² by 30 Å, with a dipole correction. Its k-mesh is 2×2 shifted for structures and 3×3 shifted for energies, which are extrapolated from a Gaussian smearing of 0.2 eV. Each energy had a search for lower electronic states. rev-vdW-DF2's also tested for a magnet, and the other methods have spin only where it found one. Wavenumbers are with the slab held still, so by the reduced mass the stretch of a bond to one of its atoms is too low, by up to about half where that atom is much the lighter. Reactants and products are each at their lowest found, and apart, from runs that aren't among those timed here. Atoms count as bonded within 1.22 times the sum of their covalent radii plus 0.1 Å, and hollows of different stacking aren't told apart.", "search": "The learned potential PET-MAD began 18 scans and 40 guesses with the bonds half made, and refined the lowest, which it also tried at 24 other places. Another learned potential climbed from 32 copies of the lowest tops. DFT tried 2 of the lowest paths, and a lower one may exist. Moves between sites and conformers are taken to be faster than the step. One calculator jumped between all these structures, which is the likely cause of any warning on its trajectory's energy.", "known_errors": ["Against 15 barriers of small molecules on Ru, Rh, Ir and NiAl, derived from measurements (three are those of functionals that match molecular beams, one of them RPBE), the mean absolute error was 0.41 eV (46% of the mean size) in rev-vdW-DF2, 0.50 (55%) in r²SCAN+rVV10, 0.35 (39%) in optB88-vdW and 0.16 (18%) in RPBE. On average rev-vdW-DF2 put the 7 from the gas 0.56 eV (77%) too low, the 5 splittings on the surface 0.29 eV (31%) too low and the 3 recombinations 0.28 eV (22%) too high. In rev-vdW-DF2, 29 differences between them of over 0.2 eV (0.87 on average) were 58% off, and 86% had the right sign. So rev-vdW-DF2 missed our pass mark (0.2 eV and 25%, with differences under 50% off and 85% right in sign). RPBE met it. Trends between faces are barely tested. No measured case had a halogen, a precursor or a large ligand, or was on Mo or a silicide.", "A random 162 steps were searched again on PET-MAD alone, about three times as hard and from another seed. In rev-vdW-DF2 its top was over 0.1 eV lower (about 14% of a typical barrier) in 24, and that much higher in 11. Only 10 of the lower ones were converged saddles that lead to the products, and those were at most 0.5 eV lower.", "As a test of the program alone, VASP made r²SCAN+rVV10 single points on the same structures for 1099 steps of smaller fragments without spin. Its barriers differed from our DFT code's by a mean 0.004 eV (0.6% of their mean size), and by at most 0.03."], "outcome": "The top is a saddle that was converged on DFT's forces, with a negative curvature along its mode. DFT relaxations from its two sides gave the structures before and after it. Those could stop at 0.05 eV/Å, so either may be a shelf and no true minimum.", "reaction_energy_eV": {"rev-vdW-DF2": -0.15, "r²SCAN+rVV10": -0.12, "optB88-vdW": -0.16, "RPBE": -0.18, "range": "0.06 eV, 39% of their mean size (0.04 eV without RPBE)", "signs": "agree"}, "in_rev-vdW-DF2": {"apart": {"SiFN(CH3)2*": "N to 1 Si; Si to 1 Ni and 2 Si", "SiN(CH3)2*": "N to 1 Si; Si to 1 Ni and 2 Si", "F*": "F to 1 Si"}, "along_the_path": {"before": {"eV_against_the_top_on_the_structures_mesh": -1.04, "parting_Si10–F11_Å": 1.64, "bonded": "N to 1 Si; Si to 1 Ni and 2 Si"}, "top": {"eV_against_the_top_on_the_structures_mesh": 0.0, "parting_Si10–F11_Å": 1.95, "bonded": "Si to 2 Si; F to 1 Si"}, "after": {"eV_against_the_top_on_the_structures_mesh": -0.77, "parting_Si10–F11_Å": 3.71, "bonded": "Si to 1 Ni and 2 Si; F to 1 Si"}}, "at_the_top": {"bonds_to_the_slab_Å": {"Si10–Si(s)": [2.39, 2.39], "F11–Si(s)": [1.94]}, "own_bonds_Å": {"C1–N5": 1.46, "N5–C6": 1.46, "N5–Si10": 1.7, "Si10–F11": 1.95}, "bader_charge_e": -0.36, "bader_charges_e": {"C1": 0.35, "N5": -1.47, "C6": 0.35, "Si10": 1.26, "F11": -0.9}, "work_function_eV": {"clean": 4.74, "with_it": 4.1}, "largest_move_of_a_slab_atom_Å": 0.17, "wavenumbers_cm-1": "219i 44 53 67 120 153 159 184 206 213 265 354 379 380 683 983 1051 1080 1127 1157 1278 1397 1422 1422 1432 1447 1469 2896 2898 2938 2945 3007 3008", "structure_Å": "C1 0.00 0.00 3.84; H2 -0.42 0.30 4.82; H3 0.19 0.91 3.26; H4 0.97 -0.50 4.02; N5 -0.91 -0.89 3.13; C6 -1.22 -2.12 3.84; H7 -0.30 -2.71 4.03; H8 -1.91 -2.74 3.25; H9 -1.70 -1.91 4.81; Si10 -1.50 -0.55 1.57; F11 -3.18 0.42 1.76; Si(s) -0.30 0.88 0.07; Si(s) -2.13 -2.30 0.07; Si(s) -3.97 0.88 0.05"}}, "run_times": ["a search for a fragment's poses with the learned potential PET-MAD (119 atoms): 1,028 s on 16 vCPUs (AMD EPYC).", "a search for a step's saddles with the learned potential PET-MAD (119 atoms): 3,945 s on 16 vCPUs (Intel Xeon).", "rev-vdW-DF2 search for a saddle and its ends in our DFT code, with the learned potential PET-MAD choosing the steps (119 atoms): 3,587 s on 16 vCPUs (AMD EPYC).", "rev-vdW-DF2 relaxation of a slab in our DFT code (108 atoms): 33 s on 16 vCPUs (AMD EPYC).", "rev-vdW-DF2 single point on a slab in our DFT code, with a search for lower electronic states, 3 runs (108 to 119 atoms): 26 to 524 s each on 16 vCPUs (AMD EPYC, Intel Xeon).", "r²SCAN+rVV10 single point on a slab in our DFT code, with a search for lower electronic states, 2 runs (108 to 119 atoms): 154 to 190 s each on 16 vCPUs (AMD EPYC).", "optB88-vdW single point on a slab in our DFT code, with a search for lower electronic states, 2 runs (108 to 119 atoms): 47 to 70 s each on 16 vCPUs (AMD EPYC).", "RPBE single point on a slab in our DFT code, with a search for lower electronic states, 2 runs (108 to 119 atoms): 34 to 56 s each on 16 vCPUs (AMD EPYC).", "searches for saddles and their ends with a learned potential, and not DFT (119 atoms): 33 s on one shared H100.", "rev-vdW-DF2 force constants of an adsorbate by finite differences in our DFT code, 2 runs (119 atoms): 849 to 1,049 s each on 16 vCPUs (Intel Xeon)."]}